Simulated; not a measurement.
{"formula": "Rh2AuSn", "space_group": "Fm-3m", "property": "optical response and colour of a metal", "method": {"name": "r²SCAN", "program": "dft", "known_error": "In our tests on 21 metals, its reflectance near 633 nm missed the measured one by 4 percentage points in the median, but by 19 to 28 in copper, TiN and AuAl₂, and in an earlier test by 38 in VN."}, "notes": ["The spectrum is that of independent particles, without local fields or spin–orbit coupling. The free electrons' damping isn't calculated, but taken as 0.1 eV. The transitions between bands are smeared by 0.1 eV, and their lifetimes, which would smooth peaks and dips, are left out.", "A reflectance is a flat surface's at normal incidence, and the colour is that of its mirror reflection in daylight. They and ε are means over polarisations. The film is free-standing and has that mean ε, and the sunlight is AM1.5G. The sphere is far smaller than the wavelength, and a value for a range is a mean over photon energy.", "r²SCAN puts the filled d bands of Au too high, so any transitions from them begin too low, in a true metal by some tenths of an eV.", "The lowest plasmon is taken as the first energy at which ε₁ rises through zero with an ε₂ under 2, or under 5 if that zero is sharp. The strongest peak of energy loss can lie far higher. Over 8 eV ε₁ often grazes zero, so the plasmon can be many eV wide, and another zero could have counted. Its energy hasn't been tested against measurement."], "values": {"unscreened_plasma_energy_of_free_electrons_eV": 4.82, "lowest_plasmon_eV": 16.75, "interband_onset_eV": null, "reflectance_percent": {"450 nm": 46, "550 nm": 51, "633 nm": 58, "650 nm": 59}, "permittivity_at_633_nm": {"ε1": -5.1, "ε2": 19}, "interband_ε2": {"0.5 eV": 21, "0.75 eV": 32, "1 eV": 36, "1.25 eV": 30, "1.5 eV": 26, "2 eV": 17, "3 eV": 12, "5 eV": 7.6}, "plasmonic_quality_−ε1/ε2_at_633_nm": 0.27, "colour_CIELAB": {"L*": 77, "a*": 5, "b*": 7, "C*": 8}, "sunlight_absorbed_by_an_opaque_piece_percent": 43, "daylight_through_a_10_nm_film_percent": 30, "absorption_of_a_small_sphere_in_water_um2_per_um3": {"400 to 700 nm": 18, "700 to 1350 nm": 5.1}, "mean_interband_ε2_from_800_to_2500_nm": 30}, "structure": {"cell": {"a": 6.357}, "sites": [["Rh", "8c", 0.25, 0.25, 0.25], ["Au", "4a", 0, 0, 0], ["Sn", "4b", 0.5, 0.5, 0.5]], "relaxed_in": "r²SCAN", "starting_structure": "a calculated one from the Alexandria database"}, "ground_state": {"method": "r²SCAN", "program": "dft", "energy_above_hull_meV_per_atom": 38, "magnetic_order": "none"}, "notes_on_the_results": {"notes": ["The mean ε₁ first rises through zero at 2.49 eV, but with an ε₂ of 12 that is too damped to count as a plasmon. The lowest zero that is sharp, or has little loss, is the plasmon at 16.75 eV.", "Up to 8 eV, the mean ε₂ of the transitions between bands has local peaks of 36 at 1.0 eV and 11 at 6.4 eV. It is already over 1 at 0.3 eV, the lowest energy that is looked at, so no onset is given. A clear window, in which it stays under 1 just above the plasmon, is looked for only where the plasmon lies under 5 eV.", "Between 0.5 and 5 eV, a small sphere of it in water absorbs with its most prominent peak at 3.84 eV, where its cross-section for each volume is 44 μm² per μm³ and ε is 0.48 + 7.2i. The sphere's plasmon needs ε₁ near −3.5 and a small ε₂."]}, "run_times": {"this_property": ["r²SCAN single point with independent-particle optics (4 atoms, 1,024 k-points, 65 bands, k·p interpolation between the k-points): 27 s on 4 vCPUs (AMD EPYC)."]}}